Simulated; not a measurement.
{"formula": "InS", "space_group": "R3m", "property": "doping limits", "method": {"name": "r²SCAN+rVV10 supercells of the charged native defects, at one k-point, corrected for their size, and set against HSE06's band edges", "program": "VASP 6.6.1, with our DFT code for the band edges and the permittivity, and pydefect 0.10.1 for the correction", "known_error": "Where two crystals' limits differed by 0.75 eV or more, the one with the lower value had reached the higher measured carrier density in 26 of 26 p-type pairs, mostly against three oxides, and 36 of 47 n-type ones, and in wide gaps the limits can be too hopeful by 0.7 eV or more."}, "notes": ["The limits are from vacancies of In and S; the vacancy of a whole In₂ group; interstitial In and S; the antisites In on S and S on In. Net charges are in brackets, with any spin. The elements' usual charges are no guide here, so each is taken with its electrons paired at growing charges of both signs, up to one that is too great for it, and beyond 4 only as far as its ions' full charges lead. Unpaired electrons are tried where one of those states has a level for them. A listed state needn't be the defect's stable one anywhere in the gap, and at a high charge may include carriers that the host traps beside it. A defect that rebuilds its bonds in a way that wasn't calculated may cost less, which would make a limit too hopeful. No group was calculated as an interstitial. The supercell has 48 atoms, and its images lie 11.4 Å apart. There, at one mean-value k-point, away from Γ, VASP relaxed 134 defect structures with PBEsol, and then, with r²SCAN+rVV10, each defect's best at each charge that it held. A relaxation stops, often at its first step in the second functional, once it is predicted to gain under 4 meV more in the first or 8 meV in the second, and that gain is counted. One that runs out of steps may have up to 50 meV left. The size correction (after Kumagai and Oba) uses a static permittivity of 6.7 to 9.8 by axis.", "A limit is the Fermi level at which the first of these native defects costs nothing, and says nothing of whether a dopant dissolves or is shallow.", "The remaining notes are on the crystal's structure and ground state.", "The gap in r²SCAN+rVV10 is typically 20 to 30% too narrow, by our tests."], "values": {"host_band_gap_eV": 1.66, "p_type_limit_above_valence_band_eV": 0.03, "n_type_limit_below_conduction_band_eV": -0.63, "growth_for_these_limits": "the best for each doping"}, "structure": {"cell": {"a": 3.869, "c": 24.354}, "sites": [["In", "3a", 0, 0, 0], ["In", "3a", 0, 0, 0.1146], ["S", "3a", 0, 0, 0.2853], ["S", "3a", 0, 0, 0.4959]], "relaxed_in": "r²SCAN+rVV10", "starting_structure": "a calculated one from the Open Quantum Materials Database"}, "ground_state": {"method": "r²SCAN+rVV10", "program": "our DFT code", "energy_above_hull_meV_per_atom": 14, "magnetic_order": "none"}, "notes_on_the_results": {"notes": ["Aligned by the mean electrostatic potential, HSE06's valence-band top lies 0.27 eV below r²SCAN+rVV10's, and its conduction-band bottom 0.16 eV above r²SCAN+rVV10's, whose gap is 1.22 eV with the supercell's settings. The chemical potentials are bounded by the crystal's competing phases, calculated in our DFT code with r²SCAN+rVV10 at 0 K. Any lower form of its own formula is ignored.", "p-type limit: 0.03 eV, counted from the valence-band top into the gap. With the Fermi level there, interstitial In (3+) costs nothing. By HSE06's edges that is too near the edge to tell whether p-type doping is hindered. This is in the growth that favours p-type doping most, with chemical potentials, counted from the elements at 0 K, of −0.29 eV for In and −1.09 eV for S, in equilibrium with solid In₂S₃ from the Materials Project.", "In that growth, with the Fermi level at the valence-band top, the formation energies, in the order in which the donors would pin it, are −0.09 eV for interstitial In (3+), 0.00 eV for interstitial In (2+, spin 1/2), 0.98 eV for In on S (3+), 0.49 eV for interstitial In (+), 2.07 eV for interstitial S (4+), 1.11 eV for In on S (2+, spin 1/2), 1.16 eV for interstitial S (2+), 2.71 eV for interstitial S (3+, spin 1/2), 1.96 eV for the S vacancy (2+), 2.29 eV for the In vacancy (2+, spin 1/2), 1.51 eV for In on S (+), 5.25 eV for the In₂ vacancy (2+), 3.10 eV for S on In (+) and 4.92 eV for the In₂ vacancy (+, spin 1/2). Where a defect costs more at a greater charge, by these energies it never takes that charge with the Fermi level in the gap. For the In₂ vacancy (4+) there is only a rough estimate from PBEsol, by which it would pin the Fermi level later. Interstitial In (3+) has 6 S at 2.67 Å.", "n-type limit: −0.63 eV, counted from the conduction-band bottom into the gap, and so inside the band. Only with the Fermi level there would the In vacancy (3−) and the S vacancy (2−) cost nothing. This is in the growth that favours n-type doping most, with chemical potentials, counted from the elements at 0 K, of −0.24 eV for In and −1.14 eV for S.", "In that growth, with the Fermi level at the conduction-band bottom, the formation energies, in the order in which the acceptors would pin it, are 1.88 eV for the In vacancy (3−), 1.26 eV for the S vacancy (2−), 2.27 eV for the S vacancy (3−, spin 1/2), 2.34 eV for S on In (3−), 3.18 eV for the S vacancy (4−), 3.22 eV for the In₂ vacancy (4−), 1.84 eV for the In vacancy (2−, spin 1/2), 3.85 eV for interstitial S (4−), 2.96 eV for In on S (3−), 2.01 eV for interstitial S (2−), 3.22 eV for interstitial S (3−, spin 1/2), 5.45 eV for S on In (5−), 1.16 eV for the S vacancy (−, spin 1/2), 2.37 eV for In on S (2−, spin 1/2), 3.70 eV for the In₂ vacancy (3−, spin 1/2), 2.67 eV for S on In (2−, spin 1/2), 4.58 eV for interstitial In (3−), 1.53 eV for the In vacancy (−), 3.91 eV for interstitial In (2−, spin 1/2), 2.02 eV for In on S (−), 4.40 eV for the In₂ vacancy (2−, spin 1), 2.65 eV for S on In (−) and 3.07 eV for interstitial In (−). Where a defect costs more at a greater charge, by these energies it never takes that charge with the Fermi level in the gap. For a lower form of interstitial In (−) there is only a rough estimate from PBEsol, by which it would pin the Fermi level later. Around the In vacancy (3−), its 3 nearest S (at first 2.52 Å away) move by under 0.05 Å on average, and its nearest In (at first 2.79 Å away) moves about 0.65 Å inwards.", "The In vacancy (+), the In vacancy (3+), the S vacancy (4+), the S vacancy (+), the S vacancy (3+), interstitial S (+), In on S (5+), In on S (4+), S on In (3+) and S on In (2+) are left out, since each doesn't hold that charge here, and takes electrons from the valence band or from distant atoms. The In₂ vacancy (6−), the In₂ vacancy (5−), interstitial S (−) and S on In (4−) are left out, since each doesn't hold that charge here, and gives electrons to the conduction band or to distant atoms. Whether a defect holds a charge was tested only in PBEsol or r²SCAN, so a state that is left out might be held with the Fermi level between r²SCAN's band edge and HSE06's. Both limits lie beyond r²SCAN's own band edges, so such a state could pin the Fermi level sooner. A hole or an electron in a wide orbital that is made of a band's own states is taken to move with that band's edge from r²SCAN to HSE06. The formation energies above include that change, which is 0.27 eV for the In vacancy (2+, spin 1/2), 0.54 eV for the S vacancy (2+), 0.54 eV for the In₂ vacancy (2+), 0.27 eV for the In₂ vacancy (+, spin 1/2), 0.16 eV for interstitial S (3+, spin 1/2), 0.27 eV for the In₂ vacancy (2−, spin 1) and 0.27 eV for the In₂ vacancy (3−, spin 1/2).", "The remaining notes are on the crystal's structure and ground state.", "The crystal lies 14 meV per atom above another structure of this formula, a measured one (COD 1540925) in space group Pnnm."]}, "run_times": {"this_property": ["Our DFT code, r²SCAN single point, 2 runs (4 atoms): 6 s (100 k-points) and 9 s (432 k-points) on 4 vCPUs (AMD EPYC).", "Our DFT code, r²SCAN single point with band energies, 2 runs (4 atoms, 100 k-points): 6 s (bands at 3 k-points) and 9 s (bands at 82 k-points) on 4 vCPUs (AMD EPYC).", "Our DFT code, HSE06 single point with band energies (4 atoms, 196 k-points, bands at 1 k-point): 36 s on 16 vCPUs (AMD EPYC).", "Our DFT code, r²SCAN single point with band energies (4 atoms, 256 k-points, bands at 4 k-points): 6 s on 4 vCPUs (AMD EPYC).", "Our DFT code, r²SCAN DFPT Γ-point phonons, permittivity and Born charges with their ground state (4 atoms, 256 k-points, 1,372-point k-mesh for the density and further k-points of its own for the field's response): 35 s on 16 vCPUs (AMD EPYC).", "pydefect, finite-size charge corrections, 175 runs: 2 to 3 s each on 4 vCPUs, summing to 6.0 min.", "Its runs, timed or not, include those on the perfect crystal, and any on an element, but not those behind its hull of competing phases."]}}